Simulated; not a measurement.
{"formula": "Ti4RuBi2", "space_group": "I4/mcm", "property": "electric field gradients and quadrupole couplings", "method": {"name": "r²SCAN", "program": "dft", "known_error": "In our tests on 74 crystals, none a known magnet or with a U, 83 quadrupole couplings lay typically 10% from the measured ones, but small ones can be far off, and in four salts with nearly degenerate d orbitals Fe's Mössbauer splittings were mostly 1.6 to 3 times too large."}, "notes": ["The gradients are for atoms at rest. Vzz is the tensor's principal value of largest size. A coupling is the size of eQVzz/h, for the isotope's tabulated quadrupole moment Q (Stone, IAEA, INDC(NDS)-0833, 2021, and for Bi arXiv:2503.19488). The gradients are calculated with harder PAW data than usual, which can change the gradients at elements other than Bi by about a tenth.", "Spin–orbit coupling is left out, which can move the gradients at and beside Bi. In our tests it moved some heavy elements' by next to nothing, and Bi's in Bi₂Se₃ by over half.", "The gradients are those of the magnetic state, whose order, uneven filling of the orbitals or slight distortion can give a site a gradient or an asymmetry that the structure's symmetry forbids. Where it makes a site's atoms differ, the largest is given. An NQR line leaves out the hyperfine field of that order, which would split it.", "The remaining notes are on the crystal's structure and ground state.", "r²SCAN can give a metal moments that are too large, or that the real one lacks, and can choose the wrong order."], "caution": "Some of these results are doubtful; see the notes after them.", "values": {"sites": {"Ti": {"Vzz_1e21_V_per_m2": 2.4, "asymmetry": 0.18, "isotope": "49Ti", "quadrupole_coupling_size_MHz": 14.3, "highest_NQR_line_MHz": 3.06}, "Ru": {"Vzz_1e21_V_per_m2": -4.71, "asymmetry": 0.0, "isotope": "101Ru", "quadrupole_coupling_size_MHz": 52.4, "highest_NQR_line_MHz": 15.7}, "Bi": {"Vzz_1e21_V_per_m2": 26.6, "asymmetry": 0.33, "Vzz_axis": "along c", "isotope": "209Bi", "quadrupole_coupling_size_MHz": 271, "highest_NQR_line_MHz": 44.8}}}, "structure": {"cell": {"a": 10.552, "c": 5.176}, "sites": [["Ti", "16k", 0.0823, 0.1983, 0], ["Ru", "4a", 0, 0, 0.25], ["Bi", "8h", 0.1418, 0.6418, 0]], "relaxed_in": "r²SCAN", "starting_structure": "a calculated one from the Open Quantum Materials Database"}, "ground_state": {"method": "r²SCAN", "program": "dft", "energy_above_hull_meV_per_atom": 84, "magnetic_order": "ferromagnetic", "kind_of_order_is_decided_in_this_method": false}, "notes_on_the_results": {"notes": ["By Löwdin's projections, Bi's p orbital along the axis of Vzz holds 1.26 electrons, and the two across it 1.30 each on average. These counts move charge from anions to cations, so they compare only between sites with like neighbours, and to about 0.03 electron. In our tests an imbalance of under 0.2 electron followed the gradient poorly.", "At Ti and Ru, a coarser mesh of k-points may change the gradient by up to a quarter, or by 0.04 × 10²¹ V/m² where it is small.", "The remaining notes are on the crystal's structure and ground state.", "The magnetic order is undecided, since the lowest states are too close to rank with confidence."]}, "run_times": {"this_property": ["r²SCAN single point with electric field gradients, 2 runs (14 atoms, spin-polarised, 800 eV cutoff): 2.2 min (320 k-points) and 2.5 min (648 k-points) on 16 vCPUs (Intel Xeon).", "r²SCAN single point (14 atoms, 384 k-points, spin-polarised): 65 s on 16 vCPUs (Intel Xeon).", "Together these used 91 vCPU-minutes."]}}